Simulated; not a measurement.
{"formula": "Ca(N2H4)2(BH4)2", "space_group": "C2/m", "property": "phonon spectrum", "method": {"name": "harmonic phonons by finite displacements in r²SCAN+rVV10", "program": "The DFT code for the forces and phonopy 4.13 for the interpolation, with our own scripts for the force constants and sums", "known_error": "In our tests of r²SCAN on insulators without moments, the highest optical frequency at Γ, without any longitudinal shift, was typically 1.3% from the measured one (91 crystals) and the entropy at 298 K 1.2% (62), with nine in ten within about 6 and 4%, but one soft polar mode was 30% too low."}, "notes": ["The force constants are from frozen waves at 6 distinct wavevectors, on a superlattice that is at least 9 Å across.", "The LO–TO splitting is from Born charges and ε∞ found by perturbation theory with r²SCAN.", "The optical frequencies at Γ are without the shift of the longitudinal modes.", "The sums over the modes are given whether or not the crystal survives to each temperature, and leave out anharmonicity and thermal expansion.", "An instability between the calculated wavevectors could be missed, as could a weak one to a uniform strain.", "The Debye temperature is that of a Debye spectrum with the same mean frequency, and can lie far from the usual one, which rests on the sound waves.", "The dispersion's lines are in the reciprocal axes of the conventional cell, and run from Γ up to the wave that doubles the primitive cell. A point with * is interpolated, which is least sure for the lowest branches, and can make a real mode imaginary. At ζ = 0 the longitudinal modes have their shift for that direction. On a superlattice under 10 Å across, a low mode with * can be off by half or more, as one was in our test of HfVGe.", "Wavevectors q are in the reciprocal axes of the conventional cell.", "The remaining notes are on the crystal's structure and ground state.", "The gap in r²SCAN+rVV10 is typically 20 to 30% too narrow, by our tests."], "caution": "Some of these results are doubtful; see the notes after them.", "structure": {"cell": {"a": 9.799, "b": 8.539, "c": 4.561, "beta": 109.42}, "sites": [["Ca", "2a", 0, 0, 0], ["B", "4i", 0.2877, 0, 0.0165], ["N", "8j", 0.0479, 0.2095, 0.4087], ["H", "4i", 0.2923, 0, 0.7516], ["H", "4i", 0.4087, 0, 0.2072], ["H", "8j", 0.0456, 0.3181, 0.3124], ["H", "8j", 0.1493, 0.1949, 0.5643], ["H", "8j", 0.224, 0.118, 0.0556]], "relaxed_in": "r²SCAN+rVV10", "starting_structure": "a calculated one from the Materials Cloud three-dimensional crystals database, as copied in the data set Massive Atomic Diversity"}, "values": {"has_imaginary_modes": null, "highest_frequency_cm-1": 3485, "optical_frequencies_at_gamma_cm-1": [55, 88, 142, 149, 167, 176, 180, 204, 207, 210, 236, 247, 269, 279, 281, 315, 316, 316, 325, 325, 374, 420, 503, 550, 559, 580, 956, 958, 1068, 1071, 1111, 1117, 1138, 1151, 1158, 1167, 1178, 1183, 1239, 1241, 1282, 1297, 1337, 1342, 1387, 1390, 1633, 1634, 1657, 1671, 2328, 2339, 2346, 2373, 2375, 2376, 2436, 2450, 3370, 3374, 3374, 3375, 3463, 3464, 3475, 3478], "highest_longitudinal_frequency_at_gamma_cm-1": 3485, "frequencies_at_zone_boundary_cm-1": {"q = (1, 0, 0)": [8, 61, 77, 91, 102, 146, 153, 154, 167, 188, 197, 206, 207, 246, 248, 250, 295, 300, 315, 316, 320, 324, 336, 373, 450, 513, 543, 561, 589, 954, 965, 1068, 1071, 1112, 1118, 1146, 1149, 1152, 1158, 1174, 1195, 1241, 1241, 1290, 1291, 1336, 1346, 1387, 1395, 1620, 1640, 1640, 1668, 2335, 2336, 2347, 2374, 2375, 2380, 2440, 2457, 3371, 3372, 3373, 3378, 3462, 3469, 3476, 3478], "q = (1/2, 1/2, 0)": [46, 49, 74, 96, 100, 124, 151, 161, 169, 191, 204, 208, 216, 242, 245, 270, 285, 292, 306, 309, 320, 325, 349, 379, 433, 527, 535, 561, 581, 959, 959, 1068, 1071, 1115, 1115, 1149, 1151, 1157, 1157, 1180, 1188, 1240, 1241, 1290, 1292, 1340, 1340, 1390, 1390, 1630, 1647, 1655, 1656, 2333, 2336, 2363, 2366, 2375, 2378, 2443, 2452, 3371, 3373, 3376, 3376, 3465, 3465, 3476, 3478], "q = (1, 0, 1/2)": [58, 63, 83, 100, 106, 132, 136, 169, 182, 189, 193, 208, 218, 235, 240, 265, 288, 290, 301, 311, 319, 321, 324, 437, 476, 504, 517, 554, 563, 949, 955, 1071, 1072, 1112, 1116, 1137, 1148, 1156, 1158, 1175, 1185, 1239, 1241, 1288, 1291, 1350, 1361, 1383, 1394, 1622, 1649, 1652, 1671, 2332, 2336, 2348, 2372, 2385, 2386, 2439, 2451, 3371, 3373, 3374, 3380, 3462, 3467, 3476, 3477], "q = (1/2, 1/2, 1/2)": [65, 72, 81, 100, 107, 157, 157, 172, 182, 185, 200, 200, 202, 240, 242, 264, 277, 293, 296, 308, 320, 326, 334, 446, 467, 522, 526, 539, 555, 950, 954, 1071, 1071, 1113, 1114, 1143, 1148, 1158, 1160, 1173, 1182, 1240, 1241, 1289, 1290, 1354, 1355, 1388, 1389, 1626, 1632, 1656, 1662, 2333, 2334, 2360, 2363, 2385, 2388, 2440, 2453, 3372, 3372, 3374, 3377, 3464, 3465, 3477, 3478], "q = (0, 0, 1/2)": [75, 79, 81, 96, 106, 155, 166, 168, 175, 181, 186, 194, 208, 234, 262, 270, 275, 279, 306, 308, 319, 326, 335, 440, 474, 512, 516, 559, 561, 952, 952, 1068, 1073, 1109, 1117, 1142, 1149, 1155, 1166, 1175, 1179, 1241, 1241, 1282, 1297, 1353, 1356, 1387, 1390, 1630, 1631, 1632, 1670, 2329, 2338, 2345, 2376, 2386, 2387, 2441, 2457, 3371, 3372, 3372, 3377, 3464, 3464, 3476, 3483]}, "dispersion_cm-1": {"(ζ, 0, 0)": {"ζ = 0": [0, 0, 0, 55, 92, 142, 149, 169, 176, 180, 204, 207, 210, 247, 250, 269, 279, 281, 315, 316, 316, 325, 363, 374, 456, 503, 550, 559, 580, 956, 958, 1068, 1071, 1117, 1118, 1138, 1151, 1158, 1167, 1178, 1183, 1239, 1241, 1287, 1297, 1337, 1342, 1387, 1390, 1633, 1634, 1663, 1671, 2335, 2339, 2346, 2375, 2375, 2376, 2450, 2453, 3370, 3374, 3374, 3375, 3463, 3463, 3475, 3482], "ζ = 1/2*": [47, 48, 75, 76, 82, 130, 148, 165, 168, 187, 206, 208, 210, 244, 248, 257, 286, 293, 305, 316, 321, 330, 353, 374, 452, 509, 547, 559, 584, 955, 961, 1068, 1072, 1115, 1118, 1144, 1151, 1157, 1158, 1176, 1191, 1240, 1241, 1288, 1295, 1339, 1341, 1387, 1392, 1624, 1653, 1655, 1657, 2335, 2337, 2347, 2374, 2376, 2377, 2445, 2455, 3370, 3373, 3374, 3377, 3463, 3466, 3476, 3480], "ζ = 1": [8, 61, 77, 91, 102, 146, 153, 154, 167, 188, 197, 206, 207, 246, 248, 250, 295, 300, 315, 316, 320, 324, 336, 373, 450, 513, 543, 561, 589, 954, 965, 1068, 1071, 1112, 1118, 1146, 1149, 1152, 1158, 1174, 1195, 1241, 1241, 1290, 1291, 1336, 1346, 1387, 1395, 1620, 1640, 1640, 1668, 2335, 2336, 2347, 2374, 2375, 2380, 2440, 2457, 3371, 3372, 3373, 3378, 3462, 3469, 3476, 3478]}, "(0, ζ, 0)": {"ζ = 0": [0, 0, 0, 55, 88, 142, 149, 167, 180, 193, 204, 207, 236, 240, 247, 269, 279, 281, 315, 316, 316, 325, 333, 374, 420, 506, 559, 573, 580, 958, 963, 1068, 1071, 1111, 1117, 1138, 1158, 1158, 1167, 1183, 1184, 1239, 1241, 1282, 1297, 1337, 1342, 1389, 1390, 1633, 1637, 1657, 1671, 2328, 2339, 2364, 2373, 2375, 2376, 2436, 2450, 3370, 3374, 3375, 3377, 3463, 3467, 3475, 3478], "ζ = 1/2*": [30, 53, 57, 88, 106, 138, 151, 156, 171, 194, 203, 203, 218, 236, 251, 272, 286, 295, 304, 313, 320, 325, 340, 377, 428, 527, 536, 561, 587, 956, 964, 1070, 1070, 1111, 1118, 1143, 1156, 1158, 1158, 1178, 1190, 1240, 1241, 1287, 1294, 1336, 1344, 1389, 1392, 1631, 1639, 1645, 1669, 2331, 2337, 2361, 2371, 2376, 2377, 2438, 2453, 3371, 3373, 3374, 3378, 3463, 3468, 3476, 3477], "ζ = 1": [8, 61, 77, 91, 102, 146, 153, 154, 167, 188, 197, 206, 207, 246, 248, 250, 295, 300, 315, 316, 320, 324, 336, 373, 450, 513, 543, 561, 589, 954, 965, 1068, 1071, 1112, 1118, 1146, 1149, 1152, 1158, 1174, 1195, 1241, 1241, 1290, 1291, 1336, 1346, 1387, 1395, 1620, 1640, 1640, 1668, 2335, 2336, 2347, 2374, 2375, 2380, 2440, 2457, 3371, 3372, 3373, 3378, 3462, 3469, 3476, 3478]}, "(0, 0, ζ)": {"ζ = 0": [0, 0, 0, 55, 91, 142, 149, 176, 180, 199, 207, 210, 218, 237, 247, 269, 279, 281, 315, 316, 316, 325, 330, 374, 453, 503, 550, 559, 580, 956, 958, 1070, 1071, 1111, 1117, 1138, 1151, 1158, 1178, 1182, 1183, 1239, 1241, 1283, 1297, 1338, 1342, 1387, 1390, 1633, 1634, 1657, 1671, 2328, 2339, 2346, 2375, 2376, 2382, 2449, 2450, 3370, 3374, 3374, 3375, 3463, 3463, 3475, 3483], "ζ = 1/4*": [41, 60, 78, 80, 96, 154, 162, 169, 169, 192, 194, 202, 216, 235, 251, 259, 281, 287, 309, 310, 321, 323, 334, 406, 462, 504, 540, 560, 572, 954, 955, 1067, 1074, 1111, 1117, 1140, 1152, 1155, 1171, 1175, 1182, 1240, 1240, 1282, 1297, 1346, 1349, 1387, 1390, 1631, 1633, 1644, 1671, 2329, 2339, 2345, 2375, 2381, 2385, 2443, 2455, 3370, 3373, 3373, 3377, 3464, 3464, 3475, 3483], "ζ = 1/2": [75, 79, 81, 96, 106, 155, 166, 168, 175, 181, 186, 194, 208, 234, 262, 270, 275, 279, 306, 308, 319, 326, 335, 440, 474, 512, 516, 559, 561, 952, 952, 1068, 1073, 1109, 1117, 1142, 1149, 1155, 1166, 1175, 1179, 1241, 1241, 1282, 1297, 1353, 1356, 1387, 1390, 1630, 1631, 1632, 1670, 2329, 2338, 2345, 2376, 2386, 2387, 2441, 2457, 3371, 3372, 3372, 3377, 3464, 3464, 3476, 3483]}}, "density_of_states": {"bin_width_cm-1": 200, "percent_of_modes": [16, 18, 8, 0, 3, 14, 12, 0, 6, 0, 0, 9, 3, 0, 0, 0, 6, 6]}, "mean_frequency_cm-1": 1226, "mean_frequency_by_element_cm-1": {"Ca": 190, "B": 552, "N": 593, "H": 1533}, "debye_temperature_of_the_mean_frequency_K": 2352, "widest_gap_cm-1": 912, "branch_groups": [{"branches": 5, "range_cm-1": [0, 110], "kinetic_energy_percent": {"N": 45, "Ca": 27, "H": 18}}, {"branches": 20, "range_cm-1": [124, 476], "kinetic_energy_percent": {"H": 43, "N": 29, "B": 20}}, {"branches": 4, "range_cm-1": [503, 589], "kinetic_energy_percent": {"H": 91}}, {"branches": 2, "range_cm-1": [949, 965], "kinetic_energy_percent": {"N": 84, "H": 15}}, {"branches": 2, "range_cm-1": [1067, 1074], "kinetic_energy_percent": {"H": 84, "B": 16}}, {"branches": 2, "range_cm-1": [1109, 1118], "kinetic_energy_percent": {"H": 86, "B": 13}}, {"branches": 6, "range_cm-1": [1137, 1195], "kinetic_energy_percent": {"H": 86}}, {"branches": 2, "range_cm-1": [1239, 1241], "kinetic_energy_percent": {"H": 100}}, {"branches": 2, "range_cm-1": [1282, 1297], "kinetic_energy_percent": {"H": 98}}, {"branches": 2, "range_cm-1": [1336, 1361], "kinetic_energy_percent": {"H": 81, "N": 19}}, {"branches": 2, "range_cm-1": [1383, 1395], "kinetic_energy_percent": {"H": 83, "N": 17}}, {"branches": 4, "range_cm-1": [1620, 1671], "kinetic_energy_percent": {"H": 95}}, {"branches": 2, "range_cm-1": [2328, 2339], "kinetic_energy_percent": {"H": 98}}, {"branches": 4, "range_cm-1": [2345, 2392], "kinetic_energy_percent": {"H": 91}}, {"branches": 2, "range_cm-1": [2436, 2458], "kinetic_energy_percent": {"H": 91}}, {"branches": 4, "range_cm-1": [3370, 3380], "kinetic_energy_percent": {"H": 95}}, {"branches": 4, "range_cm-1": [3462, 3485], "kinetic_energy_percent": {"H": 92}}], "zero_point_energy_meV_per_atom": 228.0, "vibrational_free_energy_meV_per_atom": {"50 K": 228, "100 K": 227, "200 K": 222, "298 K": 212, "600 K": 165, "1000 K": 67}, "vibrational_entropy_J_per_K_mol_atoms": {"50 K": 0.9, "100 K": 3.0, "200 K": 7.2, "298 K": 10.7, "600 K": 19.2, "1000 K": 27.7}, "isochoric_heat_capacity_J_per_K_mol_atoms": {"50 K": 1.8, "100 K": 4.4, "200 K": 7.7, "298 K": 9.8, "600 K": 14.7, "1000 K": 18.6}, "isochoric_specific_heat_at_298_K_J_per_g_K": 1.68, "mean_on_site_force_constant_N_per_m": {"Ca": 122, "B": 486, "N": 738, "H": 205}, "rms_displacement_along_one_axis_at_298_K_Å": null, "rms_displacement_along_one_axis_at_0_K_Å": null, "rms_displacement_by_axis_at_298_K_Å": null}, "ground_state": {"method": "r²SCAN+rVV10", "program": "dft", "energy_above_hull_meV_per_atom": 180, "magnetic_order": "none"}, "notes_on_the_results": {"notes": ["The mode of 8 cm⁻¹ at the zone-boundary point q = (1, 0, 0) is within the calculation's noise of zero, and so might be imaginary.", "The zone's boundary is listed only where a wave doubles the cell. The softest mode there has 36% of its kinetic energy on Ca, 27% on H, 22% on B and 15% on N. H moves furthest.", "A mode at Γ or on the zone's boundary is too soft, beside the calculation's noise, to be sure of its frequency or that it's real, so the displacements are unsettled and may be far off, and the sums at 50 to 200 K are less sure than the rest."]}, "run_times": {"this_property": ["r²SCAN+rVV10 single point, 173 runs: from 4 s (23 atoms, 64 k-points) to 11 s (46 atoms, 32 k-points) on 16 vCPUs, summing to 22 min.", "r²SCAN DFPT permittivity and Born charges with their ground state (23 atoms, 60 k-points, further k-points of its own for the field's response): 10 s on 16 vCPUs (AMD EPYC).", "phonopy, phonon spectrum and thermal properties from given force constants (23 atoms): 10 s on 4 vCPUs (AMD EPYC).", "phonopy, phonon density of states from given force constants (23 atoms): 5 s on 4 vCPUs (AMD EPYC).", "phonopy, phonon dispersion from given force constants (23 atoms): 2 s on 4 vCPUs (AMD EPYC).", "Together these used 5.9 vCPU-hours."]}}